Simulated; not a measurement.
{"formula": "Ag5IO6", "space_group": "R-3c", "property": "relaxed structure and ground state", "method": {"name": "r²SCAN", "program": "dft", "spin_orbit_shift_from": {"band gap": "r²SCAN+SOC", "formation energy": "r²SCAN+SOC"}, "in_general": "The crystal is relaxed with density functional theory in a plane-wave PAW code, using r²SCAN, a meta-GGA functional, with spin. DFT starts from a learned potential's guess (PET-MAD or PET-OMat) where that lies near the starting structure, and from the starting structure too where the guess goes far. A few collinear magnetic orders are tried wherever a moment survives, and the relaxation keeps the starting symmetry unless such an order lowers it. All this is at 0 K, for perfectly ordered crystals, without zero-point energy, spin–orbit coupling, a Hubbard U or long-range dispersion forces.", "caveats": ["The edges weren't searched for, so the gap with spin–orbit coupling may be narrower."]}, "structure": {"cell": {"a": 5.9, "c": 32.557}, "sites": [["Ag", "12c", 0, 0, 0.1486], ["Ag", "18e", 0.2962, 0, 0.25], ["I", "6b", 0, 0, 0], ["O", "36f", 0.051, 0.2873, 0.4666]], "relaxed_in": "r²SCAN", "starting_structure": "a measured one from the Crystallography Open Database", "before_relaxation": {"space_group": "R-3c", "cell": {"a": 5.937, "c": 32.147}, "sites": [["Ag", "12c", 0, 0, 0.1555], ["Ag", "18e", 0.3046, 0, 0.25], ["I", "6b", 0, 0, 0], ["O", "36f", 0.033, 0.2779, 0.4659]]}}, "values": {"volume_Å3_per_atom": 13.63, "density_g_per_cm3": 7.74, "formation_energy_eV_per_atom": -0.265, "cohesive_energy_eV_per_atom": 2.99, "band_gap_eV": 0.31, "least_direct_gap_eV": 0.37, "formation_energy_with_spin_orbit_eV_per_atom": -0.255, "band_gap_with_spin_orbit_eV": 0.31, "magnetic_order": "none"}, "measured": ["Measured at an unlisted temperature: a = 5.937 Å and c = 32.147 Å (Kovalevskiy and Jansen, Zeitschrift für anorganische und allgemeine Chemie, 2006; COD 1509923). The relaxed volume is the same. In the measured cell, the relaxed fractional coordinates put every atom within 0.23 Å of its measured place."], "notes_on_the_results": {"notes": ["Relaxed Ag₅IO₆: space group R-3c, 24 atoms in the primitive cell, 13.63 Å³ per atom, 7.74 g/cm³", "Neighbours: Ag1 has 6 O (3 at 2.47 and 3 at 2.62 Å) and 3 Ag at 2.98 Å. Ag2 has 6 O (2 at 2.20, 2 at 2.78 and 2 at 2.80 Å, the nearest two 162° apart) and 4 Ag (2 at 2.98 and 2 at 3.03 Å). I has 6 O at 1.91 Å [IO₆ octahedron]. O has 1 I at 1.91 Å and 5 Ag (1 at 2.20 and 4 at 2.47 to 2.80 Å).", "DFT ends in this structure both from the starting structure and from a learned potential's guess.", "Formation energy: −0.265 eV per atom, from fcc Ag (space group Fm-3m), solid I₂ (space group Cmce) and O₂ molecules.", "Magnetism: no moments. No lower state came from starting with parallel or opposed spins.", "Band gap (r²SCAN): 0.31 eV, indirect, from the zone-boundary point k = (0, 0.5, 1) to Γ. The least direct gap is 0.37 eV, at Γ. Here k is in the reciprocal axes of the conventional cell.", "Band gap in r²SCAN, with spin–orbit coupling: 0.31 eV, against 0.31 eV without it. The edges weren't searched for, so the gap with it may be narrower. With it the least direct gap is 0.36 eV. That change is small, as is the mean one in the direct gaps, so these bands are taken not to be inverted by it.", "In r²SCAN the coupling raises the formation energy by 0.010 eV per atom, to −0.255."]}, "run_times": {"this_calculation": ["r²SCAN single point, 5 runs (24 atoms): from 6 s (49 k-points, light settings) to 33 s (32 k-points, spin-polarised) on 4 vCPUs, summing to 86 s.", "r²SCAN single point, 4 runs (24 atoms): from 7 s (196 k-points) to 25 s (200 k-points) on 16 vCPUs, summing to 60 s.", "r²SCAN relaxation, 2 runs (24 atoms): 7 s (32 k-points, 5 steps) and 8 s (64 k-points, 6 steps) on 16 vCPUs (AMD EPYC).", "r²SCAN single point with band energies, 3 runs (24 atoms, 81 k-points): from 7 s (bands at 29 k-points) to 10 s (bands at 49 k-points) on 16 vCPUs (AMD EPYC), summing to 24 s.", "r²SCAN+SOC single point with band energies (24 atoms, 49 k-points, bands at 8 k-points): 15 s on 16 vCPUs (AMD EPYC).", "Together these used 36 vCPU-minutes."]}}